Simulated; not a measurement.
{"material": "amorphous C₅₄H₄₆ at 2.159 g/cm³", "family": "covalent amorphous films", "design": {"base": "C", "second": "H", "second_percent": 46, "third": null, "third_percent": 0, "fourth": null, "fourth_percent": 0, "packing": 92}, "nominal_atomic_percent": {"C": 54.0, "H": 46.0}, "method": "One cell of this glass, which learned potentials quenched from the melt and DFT then relaxed. One cell's values scatter about the glass's. Springs hindered gas molecules from forming while it was hot, and where there is Si they also hinder any O from bonding to C or H. The density is an input. So fast a quench leaves far more dangling bonds than a real film has, and the composition may really crystallise or unmix. VASP then calculated the cells in r²SCAN+rVV10 at one k-point, without spin. A cell counts as relaxed if no force is over 0.15 eV/Å. A learned potential proposes how the ions follow a strain or a field, and directions in which it slides are pinned. That can leave one cell's modulus a fifth too high. The moduli are Voigt's averages, an upper bound. Neighbours are counted within 0.4 Å of the sum of their covalent radii but not across four-membered rings, and their means are over the atoms other than hydrogen. The mean bond length averages each kind of bond's median, and leaves out bonds to hydrogen. The formation energy is from the elements' crystals and molecules, whose runs had their own cutoff and k-meshes, with no correction. The electrons' responses are plain r²SCAN's. The spectrum is of independent electrons on a finer mesh, with the empty bands raised by HSE06's shift. The index is at 633 nm, from ε∞ in a finite field, with that spectrum's dispersion. A defect's absorption can pull a cell's index below √ε∞.", "check_against_measurements": {"summary": "Against measurements on deposited films, at their measured densities, this method's mean error, and its root-mean-square error in a change, were: Young's modulus 15% high and 31% (9 cases, and 4 with no value); index 31% high and 76% (10 cases, and 7 with no value); dielectric constant κ 4% low and 23% (13 cases, and 1 with no value). Over amorphous materials of all sorts, they were 1% high and 2% for 50 bond lengths, and 1% high and 13% for 53 coordination numbers. The index did no better than predicting no change. No formation energy or thermal conductivity was compared.", "properties": {"Young's modulus": {"bar": "missed, with an error in a change of 31%, against a bar of 22% and 143% for predicting no change", "least_change_taken_as_resolved": "37%"}, "dielectric constant κ": {"bar": "missed, with an error in a change of 23%, against a bar of 15% and 40% for predicting no change", "least_change_taken_as_resolved": "27%"}, "mean bond length": {"bar": "missed, with an error in a change of 2.7% among films, against a bar of 2% and 22% for predicting no change", "least_change_taken_as_resolved": "4%"}, "mean coordination number": {"bar": "missed, with an error in a change of 13% (15% among films), against a bar of 10% and 69% for predicting no change", "least_change_taken_as_resolved": "17%"}}, "failed": {"refractive index": "an error in a change of 76%, against a bar of 3.5% and 18% for predicting no change"}}, "atoms_in_the_cell": {"C": 79, "H": 68}, "density_g_per_cm3": 2.159, "youngs_modulus_gpa": 236.875, "mean_coordination": 3.671, "mean_bond_length_angstrom": 1.492, "formation_energy_ev_per_atom": 0.165, "pressure_gpa": 20.927, "bulk_modulus_gpa": 184.402, "shear_modulus_gpa": 92.104, "hse06_gap_between_levels_at_gamma_ev": 0.996, "failures": ["It gave no response to a field. The electrons didn't reach self-consistency."], "structure_from_the_learned_potential": {"cubic_cell_side_angstrom": 9.215, "positions_angstrom": {"C": [[7.464, 5.425, 6.712], [5.629, 8.489, 1.939], [9.033, 3.193, 7.618], [1.822, 8.027, 0.949], [0.411, 3.195, 3.905], [4.17, 4.815, 3.347], [8.525, 1.158, 4.309], [6.648, 3.769, 4.291], [6.653, 6.304, 6.047], [0.108, 5.943, 5.201], [0.85, 7.934, 3.286], [1.819, 6.677, 0.92], [5.385, 5.906, 1.58], [1.669, 3.748, 3.409], [7.998, 0.955, 8.124], [7.443, 1.536, 3.305], [2.968, 5.941, 1.459], [5.403, 5.064, 2.627], [8.73, 1.687, 7.045], [5.372, 7.017, 6.3], [9.196, 8.003, 8.561], [6.037, 2.807, 0.517], [7.902, 8.677, 8.133], [0.538, 6.051, 0.677], [7.457, 3.094, 0.291], [4.654, 0.559, 3.966], [0.829, 8.887, 6.401], [4.813, 4.59, 8.474], [7.871, 3.733, 8.373], [3.019, 5.732, 2.988], [6.502, 0.096, 1.039], [1.531, 5.564, 5.051], [2.522, 4.793, 7.437], [4.931, 7.43, 4.9], [6.608, 0.852, 5.714], [4.662, 0.936, 9.044], [4.008, 5.03, 7.249], [7.13, 6.759, 4.835], [0.965, 7.826, 7.443], [8.771, 7.238, 3.145], [1.863, 1.528, 7.864], [3.834, 9.004, 0.214], [0.632, 1.731, 3.815], [8.456, 6.65, 4.399], [2.666, 0.774, 2.376], [4.644, 2.348, 5.592], [7.487, 7.079, 0.732], [4.075, 8.677, 4.825], [8.755, 5.179, 6.219], [0.636, 8.744, 0.485], [2.941, 8.872, 1.42], [3.543, 1.217, 3.296], [1.362, 1.612, 2.375], [0.883, 1.126, 6.838], [3.828, 0.054, 6.197], [6.581, 5.852, 0.745], [1.75, 5.207, 3.563], [6.419, 7.673, 2.787], [6.866, 8.281, 9.177], [1.751, 3.075, 2.066], [5.662, 1.334, 0.848], [5.168, 3.143, 8.522], [4.332, 8.081, 1.332], [7.936, 1.63, 5.705], [6.708, 4.568, 3.057], [7.705, 7.413, 2.25], [3.545, 1.536, 6.182], [8.8, 6.806, 0.105], [1.726, 4.441, 6.175], [7.14, 4.796, 7.874], [5.564, 1.498, 4.764], [6.159, 7.391, 4.1], [6.075, 5.435, 8.6], [6.306, 2.378, 3.811], [3.09, 1.886, 7.535], [4.16, 6.509, 7.044], [0.343, 4.182, 6.663], [4.239, 6.649, 1.265], [3.992, 2.216, 8.638]], "H": [[0.78, 8.911, 2.865], [1.604, 1.708, 8.892], [8.83, 3.505, 3.234], [1.737, 7.472, 2.918], [4.319, 6.595, 4.599], [3.115, 8.404, 4.388], [2.736, 3.126, 1.622], [4.211, 3.128, 4.986], [2.347, 3.989, 8.144], [5.611, 3.382, 1.348], [7.6, 3.868, 4.768], [2.178, 6.413, 5.281], [0.142, 3.488, 4.906], [0.269, 5.18, 1.254], [1.588, 8.736, 5.648], [5.948, 7.958, 8.7], [7.899, 1.946, 2.417], [2.21, 3.562, 5.763], [1.969, 7.784, 7.844], [1.205, 1.685, 5.975], [3.293, 6.858, 6.497], [5.728, 7.914, 6.807], [3.035, 8.76, 6.708], [2.086, 5.669, 7.906], [3.383, 2.541, 0.265], [4.296, 4.835, 4.43], [8.537, 0.077, 4.339], [1.04, 3.521, 1.371], [9.114, 8.853, 1.281], [7.438, 0.299, 1.53], [5.871, 6.367, 8.119], [8.187, 2.546, 0.86], [0.914, 0.506, 0.17], [0.651, 1.289, 1.64], [8.462, 1.207, 9.064], [4.075, 6.965, 8.03], [6.189, 0.842, 6.706], [5.94, 4.173, 5.001], [5.231, 0.61, 8.175], [7.0, 1.356, 8.18], [3.225, 6.718, 3.389], [1.001, 8.063, 4.341], [4.367, 4.513, 6.367], [5.775, 2.866, 7.67], [9.098, 8.718, 5.903], [5.627, 2.547, 2.979], [0.779, 6.87, 6.979], [6.807, 9.039, 5.431], [7.641, 2.654, 5.611], [6.996, 0.604, 3.041], [3.418, 8.476, 8.593], [2.983, 4.947, 1.024], [7.163, 3.926, 2.304], [5.21, 0.042, 3.054], [4.176, 4.746, 0.108], [0.577, 3.009, 8.372], [5.25, 2.854, 6.317], [0.912, 5.624, 3.016], [2.7, 1.66, 5.515], [3.274, 2.153, 3.736], [3.895, 3.789, 3.112], [5.103, 1.445, 1.769], [2.443, 3.336, 4.043], [1.42, 1.417, 4.484], [7.228, 5.07, 1.106], [7.615, 8.259, 7.17], [4.698, 9.117, 6.805], [7.405, 5.392, 3.113]]}}, "structure_relaxed_by_dft": {"cubic_cell_side_angstrom": 9.215, "positions_angstrom": {"C": [[7.444, 5.419, 6.697], [5.647, 8.422, 1.853], [9.032, 3.223, 7.615], [1.84, 7.993, 0.929], [0.4, 3.164, 3.912], [4.163, 4.778, 3.354], [8.49, 1.137, 4.287], [6.64, 3.767, 4.278], [6.631, 6.307, 6.039], [0.087, 5.979, 5.192], [0.881, 7.932, 3.272], [1.821, 6.648, 0.921], [5.376, 5.899, 1.574], [1.654, 3.736, 3.427], [8.022, 0.967, 8.115], [7.399, 1.532, 3.297], [2.963, 5.906, 1.489], [5.389, 5.025, 2.597], [8.729, 1.701, 7.035], [5.356, 7.021, 6.308], [0.013, 7.996, 8.515], [6.059, 2.785, 0.542], [7.939, 8.68, 8.086], [0.539, 6.026, 0.651], [7.482, 3.109, 0.323], [4.648, 0.553, 4.008], [0.869, 8.927, 6.378], [4.83, 4.583, 8.475], [7.873, 3.75, 8.38], [3.015, 5.698, 3.002], [6.538, 0.049, 0.985], [1.526, 5.596, 5.064], [2.523, 4.819, 7.461], [4.875, 7.41, 4.916], [6.591, 0.848, 5.728], [4.672, 0.943, 9.056], [4.012, 5.035, 7.255], [7.086, 6.748, 4.815], [0.995, 7.831, 7.394], [8.763, 7.297, 3.145], [1.847, 1.596, 7.877], [3.83, 9.011, 0.202], [0.609, 1.699, 3.786], [8.432, 6.71, 4.41], [2.672, 0.764, 2.368], [4.637, 2.369, 5.626], [7.508, 7.077, 0.703], [4.042, 8.68, 4.88], [8.729, 5.178, 6.187], [0.684, 8.741, 0.403], [2.958, 8.849, 1.408], [3.515, 1.199, 3.319], [1.354, 1.607, 2.348], [0.893, 1.169, 6.833], [3.828, 0.055, 6.249], [6.587, 5.865, 0.749], [1.738, 5.193, 3.582], [6.385, 7.662, 2.766], [6.904, 8.272, 9.121], [1.749, 3.078, 2.069], [5.692, 1.305, 0.86], [5.188, 3.132, 8.547], [4.329, 8.072, 1.309], [7.924, 1.617, 5.699], [6.713, 4.541, 3.029], [7.713, 7.402, 2.239], [3.549, 1.542, 6.231], [8.816, 6.778, 0.054], [1.73, 4.489, 6.195], [7.137, 4.796, 7.872], [5.539, 1.514, 4.808], [6.083, 7.329, 4.062], [6.075, 5.439, 8.61], [6.272, 2.375, 3.829], [3.09, 1.914, 7.573], [4.16, 6.518, 7.079], [0.336, 4.213, 6.663], [4.224, 6.619, 1.22], [3.997, 2.224, 8.68]], "H": [[0.871, 8.869, 2.76], [1.548, 1.818, 8.892], [8.81, 3.492, 3.256], [1.759, 7.399, 2.997], [4.223, 6.587, 4.66], [3.072, 8.43, 4.447], [2.743, 3.136, 1.642], [4.178, 3.125, 5.002], [2.339, 4.003, 8.155], [5.627, 3.36, 1.376], [7.591, 3.869, 4.763], [2.167, 6.461, 5.255], [0.15, 3.428, 4.924], [0.228, 5.191, 1.271], [1.641, 8.802, 5.629], [5.985, 7.956, 8.632], [7.847, 1.961, 2.41], [2.213, 3.607, 5.775], [1.996, 7.772, 7.809], [1.215, 1.738, 5.973], [3.279, 6.878, 6.559], [5.727, 7.922, 6.801], [3.027, 8.786, 6.773], [2.106, 5.697, 7.95], [3.4, 2.558, 0.314], [4.328, 4.839, 4.432], [8.495, 0.054, 4.319], [1.054, 3.547, 1.366], [9.18, 8.943, 1.196], [7.465, 0.252, 1.501], [5.871, 6.375, 8.137], [8.234, 2.573, 0.886], [1.046, 0.458, 0.035], [0.656, 1.301, 1.588], [8.488, 1.208, 9.062], [4.099, 6.946, 8.082], [6.198, 0.823, 6.733], [5.927, 4.185, 4.977], [5.234, 0.64, 8.174], [7.021, 1.361, 8.195], [3.225, 6.687, 3.402], [0.984, 8.166, 4.316], [4.345, 4.537, 6.347], [5.796, 2.834, 7.699], [9.142, 8.763, 5.864], [5.566, 2.539, 3.014], [0.814, 6.887, 6.902], [6.774, 9.034, 5.424], [7.635, 2.645, 5.6], [6.933, 0.611, 3.015], [3.437, 8.485, 8.567], [2.961, 4.919, 1.032], [7.175, 3.883, 2.282], [5.257, 0.08, 3.251], [4.185, 4.76, 0.101], [0.588, 3.032, 8.355], [5.228, 2.917, 6.333], [0.907, 5.62, 3.03], [2.703, 1.646, 5.56], [3.186, 2.093, 3.805], [3.884, 3.744, 3.165], [5.171, 1.371, 1.806], [2.432, 3.328, 4.061], [1.401, 1.368, 4.447], [7.225, 5.07, 1.106], [7.658, 8.282, 7.109], [4.7, 9.098, 6.848], [7.416, 5.359, 3.079]]}}, "run_times": ["melt and quenches on learned NEPs in LAMMPS, and an anneal on PET-MAD-S 1.6, 6 runs (147 to 148 atoms): 5,894 to 9,495 s each on 4 vCPUs (AMD EPYC, Intel Xeon).", "r²SCAN+rVV10 relaxation in VASP, 6 runs (147 to 148 atoms): 418 to 875 s each on 16 vCPUs (AMD EPYC, Intel Xeon).", "r²SCAN response to a field in VASP (148 atoms): 528 s on 16 vCPUs (Intel Xeon).", "r²SCAN+rVV10 force constants in VASP (148 atoms): 460 s on 16 vCPUs (AMD EPYC).", "r²SCAN+rVV10 elastic constants in VASP, 6 runs (147 to 148 atoms): 495 to 913 s each on 16 vCPUs (AMD EPYC, Intel Xeon).", "HSE06 levels in VASP, 4 runs (147 to 148 atoms): 58 to 386 s each on 16 vCPUs (AMD EPYC).", "r²SCAN optical spectrum in VASP, 4 runs (147 to 148 atoms): 397 to 686 s each on 16 vCPUs (AMD EPYC, Intel Xeon).", "r²SCAN response to a field in VASP, with no result, 3 runs: 86 to 2,700 s each on 16 vCPUs (AMD EPYC, Intel Xeon)."]}